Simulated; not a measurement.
{"title": "A matched pair for the selective deposition of Ru: Ru(dmbd)(CO)₃, with no inhibitor, on Ru(0001) and on AlN", "precursor": "Ru(dmbd)(CO)₃ [tricarbonyl(2,3-dimethylbutadiene)ruthenium]", "co-reactant": "H₂ [hydrogen]", "series": ["Selective deposition: each precursor, with no inhibitor, on two surfaces. The first is bare Ru(0001), and the second is AlN(0001), with NH₂ on three in four of the top Al atoms and NH₃ on the rest", "Selective deposition: Ru(dmbd)(CO)₃ [tricarbonyl(2,3-dimethylbutadiene)ruthenium], with no inhibitor, on two surfaces. The first is bare Ru(0001), and the second is each member in turn"], "method": "Plane-wave PAW DFT, on periodic slabs. Learned potentials quenched any glass and proposed the poses and paths, and r²SCAN+rVV10 refined the lowest, so it gives the structures, bond lengths and charges. The other functionals' energies are single points on those structures, with hybrids only where the slab has a gap. A lower pose or path may exist, and only a few sorts of first reaction were searched.", "known_errors": "Such calculations failed our test of whether they predict a measured selectivity. A kinetic rule, which we fixed beforehand, turned their energies into a call of growth on one surface, on the other, or with no selectivity. It was right for 22 of 50 published cases (44%), where always saying “no selectivity” is right for 25. Of the 25 selective cases it got 6 and had 3 backwards, and it called 9 of the other 25 selective. Where all the functionals agreed it was right for 19 of 38. On 24 further cases it got 11, as does that same guess. This tests the slabs, the energies and that rule together, and says nothing of any one energy's accuracy. The simpler comparisons of rates that are given here weren't tested themselves, and neither they nor the methods' agreement should be read as a forecast of whether or where a film grows. Each surface is one small, ideal patch, which is taken to stay as it is. A rate is that of the most reactive site that was found, however scarce, so a face with few such sites can seem as reactive as one with many. Steps, grain boundaries, dirt, later reactions, the precursor's decomposition in the gas and the growth of nuclei are left out, so a ratio of first steps' rates isn't a film's selectivity. This method's transition states missed our check against measurements: r²SCAN+rVV10 put 18 of 19, mostly of small molecules on silicon and metals, lower against the gas than experiments do, and was off by 0.38 eV on average (76% of their mean size, or 3.7 decades in a rate at 250 °C), and rev-vdW-DF2 by 0.30 eV (59%). A second check judged r²SCAN+rVV10's mean errors by pass marks that we fixed beforehand. Its measurements are mostly of small molecules, and its desorptions mostly of weakly bound ones, near 200 K. The 55 free-energy barriers to desorption from metals were 22% off, mostly too high, which passes, but is no better than guessing one value for all (rev-vdW-DF2 was 30% off, mostly too low, and misses). Without Au and Ag r²SCAN+rVV10's error is 32%, which would miss. The 31 on bare oxides and graphite were 18% off, which passes (rev-vdW-DF2 was 29% off, and misses). The 20 prefactors of desorption were 1.5 decades off, mostly too high, which only just passes, but is no better than guessing one value for all. The 16 free-energy barriers to a first reaction on metals were 26% off, mostly too low, which misses (rev-vdW-DF2 was 26% off, mostly too low, and misses). The 14 free-energy barriers to a layer's decomposition on metals were 51% off, mostly too high, which misses, and is no better than guessing one value for all (rev-vdW-DF2 was 50% off, and misses). The worst was four times too high, in a perfect layer that left its fragments no free site, and 3 more layers gave no value. The 10 chances that a precursor reacts at a collision were 4.2 decades off, too high in 8, which misses, and is no better than guessing one value for all (rev-vdW-DF2 was 4.0 decades off, too high in 8, and misses). About half of those references are our estimates from the dose that saturates a face, whereas the calculation is for its best site. The 12 chances that H₂ or CH₄ reacts at a collision with a metal were 1.6 decades off, too high in 12, which passes (rev-vdW-DF2 was 1.0 decades off, too high in 10, and passes). The 43 full layers' densities were 27% off, which misses. On metals the outcome was right for 42 of 43 molecules that react on heating, and 18 of 27 that leave whole, which misses. Another 5 of its slowest cases hadn't ended. No rate was checked for a precursor of Mo, Ru or Hf, on a native oxide, or for any precursor on a layer.", "definitions": "Energies are electronic ones, in eV, with no zero-point term. A binding energy, a top and a reaction energy count from the surface and the molecule apart, and are negative where they lie lower. A reaction's top is its highest saddle, or what stands in for one, and its products may lie higher still. Its barrier is that top above the whole molecule's bound state, as it's given. No barrier was searched between that state and the gas or a path's start, so the desorption barrier is taken as the binding's size. A reaction's values are those of the site where its path was followed, and its product may lie lower at another. A table of the fastest reaction's rates takes each method's own fastest at each temperature. A star marks what is bound to the surface, and ·H a molecule or ligand that has taken up a hydrogen.", "rates": {"about": "Rates are by transition-state theory, from each named method's energies on r²SCAN+rVV10's structures, with a value for each temperature. The spread is the range of the methods' logarithms. rev-vdW-DF2 and optB88-vdW are close kin, so their agreement shows little. Gases are ideal, with their translation, rigid rotation, symmetry number and spin. Calculated vibrations are r²SCAN+rVV10's harmonic ones, of the whole molecule and of the surface's light atoms that it engages. A small imaginary one counts as real, and any under 50 cm⁻¹ is raised to that. Estimated vibrations come from a rule of ours, which turns a gas's rigid motions into soft vibrations and is fitted to calculated ones, so their prefactors are only typical ones. On 919 calculated states, most of them outside that fit, it misses the free energy's thermal part by 12% on average (about 13-fold in a rate at 280 °C), and by far more with bulky ligands, so it's shifted to match a like calculated state where there is one. Where H₂ meets a precursor's fragment, the estimate for a top or an added product is instead the median of the like calculated ones, which misses those by 7% on average. Every site is taken to cover 0.2 nm², to match the calculated one, to ignore its neighbours and to trap each molecule that strikes it while it's empty. Desorption follows from that by detailed balance. “At once” marks a constant over kT/h, about 10¹³ s⁻¹, where this theory fails and no spread is given. A reaction's rate is how fast an unreacted site is converted for good, if that were its only reaction. A product can fall back until its by-product leaves, or until a further step uses it up, which is assumed to take a second. Only the time that a site spends unreacted is counted, so a rate can exceed that step's. A reaction with no barrier, whose product lies below the bound molecule, is taken straight from the gas, with no wait as that molecule, so its rate is an upper limit. An H atom that splits off an arriving molecule on a metal is assumed not to return. The rate includes the wait for a molecule, so it can't exceed the collisions, and methods that all reach that limit may still differ on the barrier. Tunnelling, other conformers and a weakly bound molecule's free gliding are left out, so the spread isn't the whole error. These are single steps on an ideal face, and not rates of growth.", "celsius": [150, 250, 350], "pressures_Pa": {"precursor": 10, "co-reactant": 100}}, "surfaces": {"Ru(0001)": {"is": "bare Ru(0001)", "work_function_eV": {"r²SCAN+rVV10": 5.15}}, "AlN": {"is": "AlN(0001), with NH₂ on three in four of the top Al atoms and NH₃ on the rest", "note": "The slab is undoped, so the field of the crystal's spontaneous polarisation isn't screened by carriers. Its lowest empty level lies at its back, which narrows its gap and can take an adsorbate's electron.", "slab's_band_edges_from_the_vacuum_eV": {"r²SCAN+rVV10": {"highest_filled": -5.23, "lowest_empty": -2.34}, "HSE06-D3(BJ)": {"highest_filled": -5.87, "lowest_empty": -2.4}}}}, "precursor_on_the_clean_surfaces": {"Ru(0001)": {"cell": "1.01 nm², 64 atoms before the gas, 3×3 k-points and 540 eV", "whole_molecule": {"held_by": "9 bonds between its C and the face's Ru, 3 bonds between its O and the face's Ru and 3 bonds between its Ru and the face's Ru", "shortest_distances_Å": {"its C to the face's Ru": 2.13, "its O to the face's Ru": 2.13, "its Ru to the face's Ru": 2.76}, "its_most_stretched_bond": "C–O, by 9%", "bader_charge_of_the_bound_molecule_e": -1.48, "binding_energy_eV": {"r²SCAN+rVV10": -4.14, "rev-vdW-DF2": -3.49, "optB88-vdW": -3.22, "spread": "0.92 eV (22%)"}, "vibrations": "calculated", "desorption": {"log10_prefactor_per_second_at_250_C": 20.8, "log10_rate_constant_per_second": {"r²SCAN+rVV10": [-28.4, -19.0, -12.6], "rev-vdW-DF2": [-20.7, -12.7, -7.4], "optB88-vdW": [-17.4, -10.1, -5.1], "spread": [11.0, 8.9, 7.5]}}}, "fastest_reaction_by_r²SCAN+rVV10_at_250_C": {"equation": "Ru(dmbd)(CO)₃ → Ru(dmbd)(CO)₂* + CO*", "doubts": ["Some of these results are doubtful; see the notes after them."], "sort": "scission of its Ru–CO bond", "bader_charge_of_the_gas's_atoms_at_its_end_e": -1.04, "reaction_energy_eV": {"r²SCAN+rVV10": -4.6, "rev-vdW-DF2": -3.95, "optB88-vdW": -3.8, "spread": "0.80 eV (17%)"}, "vibrations": "calculated", "notes_on_the_results": {"doubts": ["No barrier was found on the path to its product, so its rate is an upper limit.", "Its reaction energy is that of a lower form of the product, to which no way was calculated."]}}, "log10_rate_of_the_fastest_reaction_per_site_per_second": {"r²SCAN+rVV10": [4.2, 4.1, 4.1], "rev-vdW-DF2": [4.2, 4.1, 4.1], "optB88-vdW": [4.2, 4.1, 4.1], "spread": [0.0, 0.0, 0.0]}, "other_reactions": [{"equation": "Ru(dmbd)(CO)₃ → C₉H₉O₃Ru* + H*, by C–H scission", "doubts": ["Some of these results are doubtful; see the notes after them."], "r²SCAN+rVV10": {"top_eV": -3.85, "reaction_energy_eV": -4.82}, "notes_on_the_results": {"doubts": ["In its product's settled form a further bond (Ru–C) is 43% longer than in the gas, and so has all but parted.", "Its reaction energy is that of a lower form of the product, to which no way was calculated."]}}]}, "AlN": {"cell": "1.00 nm², 144 atoms before the gas, 1×1 k-points and 540 eV", "whole_molecule": {"held_by": "no bond or hydrogen bond, going by distances", "shortest_distances_Å": {"its O to the face's H": 2.5}, "bader_charge_of_the_bound_molecule_e": -0.03, "binding_energy_eV": {"r²SCAN+rVV10": -0.68, "rev-vdW-DF2": -0.56, "optB88-vdW": -0.8, "HSE06-D3(BJ)": -0.68, "ωB97M-V": -0.71, "spread": "0.24 eV (35%)"}, "vibrations": "calculated", "desorption": {"log10_prefactor_per_second_at_250_C": 17.9, "log10_rate_constant_per_second": {"r²SCAN+rVV10": [11.2, 12.5, "at once"], "rev-vdW-DF2": [12.5, "at once", "at once"], "optB88-vdW": [9.7, 11.3, 12.3], "HSE06-D3(BJ)": [11.1, 12.4, "at once"], "ωB97M-V": [10.8, 12.2, 13.1], "spread": [2.8, null, null]}}}, "fastest_reaction_by_r²SCAN+rVV10_at_250_C": {"equation": "Ru(dmbd)(CO)₃ → Ru(dmbd)(CO)₂* + CO", "doubts": ["Some of these results are doubtful; see the notes after them."], "sort": "loss of its CO to the gas", "lengths_at_its_top_Å": {"Ru–C, parting": 3.26, "Ru–N, forming": 3.39}, "top_eV": {"r²SCAN+rVV10": 1.22, "rev-vdW-DF2": 1.29, "optB88-vdW": 0.96, "HSE06-D3(BJ)": 1.19, "ωB97M-V": 1.0, "spread": "0.33 eV (27%)"}, "reaction_energy_with_the_by_product_in_the_gas_eV": {"r²SCAN+rVV10": 0.86, "rev-vdW-DF2": 0.98, "optB88-vdW": 0.72, "HSE06-D3(BJ)": 0.82, "ωB97M-V": 0.56, "spread": "0.42 eV (49%)"}, "the_same_with_the_product_settled_to_a_lower_form_which_the_rates_do_not_use_eV": {"r²SCAN+rVV10": 0.63, "rev-vdW-DF2": 0.75, "optB88-vdW": 0.5, "HSE06-D3(BJ)": 0.59, "ωB97M-V": 0.31, "spread": "0.44 eV (70%)"}, "desorption_barrier_of_the_by_product_eV": {"r²SCAN+rVV10": 0.22, "rev-vdW-DF2": 0.2, "optB88-vdW": 0.28, "HSE06-D3(BJ)": 0.22, "ωB97M-V": 0.22, "spread": "0.08 eV (36%)"}, "vibrations": "calculated", "log10_prefactor_per_second_at_250_C": 14.2, "notes_on_the_results": {"doubts": ["Another proposed path, which might be lower, came to nothing in DFT.", "Its saddle is very loose, or another motion's."]}}, "log10_rate_of_the_fastest_reaction_per_site_per_second": {"r²SCAN+rVV10": [-15.1, -12.2, -10.2], "rev-vdW-DF2": [-15.9, -12.8, -10.7], "optB88-vdW": [-12.0, -9.7, -8.1], "HSE06-D3(BJ)": [-14.7, -11.9, -9.9], "ωB97M-V": [-12.5, -10.1, -8.4], "spread": [3.9, 3.1, 2.6]}, "other_reactions": [{"equation": "N–H* + Ru(dmbd)(CO)₃ → N–Ru(CO)₃(dmbd·H)*", "doubts": ["Some of these results are doubtful; see the notes after them."], "r²SCAN+rVV10": {"top_eV": 1.96, "reaction_energy_eV": 1.28}, "notes_on_the_results": {"doubts": ["At 250 °C its product mostly falls back.", "Its reaction energy is that of a lower form of the product, to which no way was calculated."]}}]}}, "co_reactant_on_the_clean_surface": {"Ru(0001)": {"cell": "1.01 nm², 64 atoms before the gas, 3×3 k-points and 510 eV", "doubts": ["Some of these results are doubtful; see the notes after them."], "whole_molecule": {"held_by": "2 bonds between its H and the face's Ru", "shortest_distances_Å": {"its H to the face's Ru": 1.7}, "its_most_stretched_bond": "H–H, by 28%", "bader_charge_of_the_bound_molecule_e": -0.07, "binding_energy_eV": {"r²SCAN+rVV10": -0.68, "rev-vdW-DF2": -0.51, "optB88-vdW": -0.43, "spread": "0.25 eV (37%)"}, "vibrations": "calculated", "desorption": {"log10_prefactor_per_second_at_250_C": 14.7, "log10_rate_constant_per_second": {"r²SCAN+rVV10": [7.1, 8.5, 9.5], "rev-vdW-DF2": [9.1, 10.2, 10.9], "optB88-vdW": [10.1, 11.0, 11.6], "spread": [3.0, 2.5, 2.1]}}}, "fastest_reaction_by_r²SCAN+rVV10_at_250_C": {"equation": "H₂ → H* + H*", "doubts": ["Some of these results are doubtful; see the notes after them."], "sort": "scission of its H–H bond", "lengths_at_its_top_Å": {"H–H, parting": 1.17}, "bader_charge_of_the_gas's_atoms_at_its_end_e": -0.56, "barrier_eV": {"r²SCAN+rVV10": 0.02, "rev-vdW-DF2": 0.03, "optB88-vdW": 0.04, "spread": "0.02 eV"}, "top_eV": {"r²SCAN+rVV10": -0.66, "rev-vdW-DF2": -0.48, "optB88-vdW": -0.38, "spread": "0.28 eV (42%)"}, "reaction_energy_eV": {"r²SCAN+rVV10": -1.38, "rev-vdW-DF2": -1.17, "optB88-vdW": -1.04, "spread": "0.34 eV (25%)"}, "vibrations": "calculated", "notes_on_the_results": {"doubts": ["By r²SCAN+rVV10 at 250 °C its H could return within a second, so its rate holds only if that H is carried off."]}}, "log10_rate_of_the_fastest_reaction_per_site_per_second": {"r²SCAN+rVV10": [6.3, 6.2, 6.2], "rev-vdW-DF2": [6.3, 6.2, 6.2], "optB88-vdW": [6.3, 6.2, 6.2], "spread": [0.0, 0.0, 0.0]}, "notes_on_the_results": {"doubts": ["The bound molecule has a bond far longer than in the gas (H–H, by 28%), so it's only loosely called whole."]}}}, "comparison": {"about": "These are calculated steps on ideal slabs, and no forecast of whether or where a film grows, even where the methods agree. A rule that we built on such steps called 22 of 50 published cases of selective deposition rightly (44%), where always saying “no selectivity” gets 25. What follows comes from the same states as the rates above. The precursor's uptake is how often an empty site gains it for at least a second. Where the bound molecule stays that long, every collision is assumed to count, less any that a calculated saddle before that state turns back. Otherwise it's the collisions times the chance of its likeliest reaction that leaves its central atom there. It has a range where a product can fall back or carry that atom off, or where the whole molecule, if it ignored its neighbours, would fill most sites but leaves within a second, as the further step that uses that state up takes a second or no time. Where r²SCAN+rVV10 has a by-product leave within that second, its calculated exit is the further step, and gives no range.", "log10_of_the_precursor's_uptake_on_Ru(0001)_over_that_on_AlN": {"r²SCAN+rVV10": [19.3, 16.4, 14.3], "rev-vdW-DF2": [20.1, 17.0, 14.8], "optB88-vdW": [16.2, 13.8, 12.2], "spread": [3.9, 3.2, 2.6]}, "at_250_C": "By r²SCAN+rVV10, on Ru(0001) the precursor binds by 4.1 eV and stays, and is assumed to be taken up at every collision, which is an upper limit, as any barrier on its way in is left out. On AlN the precursor is taken up by reacting (Ru(dmbd)(CO)₃ → Ru(dmbd)(CO)₂* + CO), at under 10^-10 s⁻¹. On AlN that reaction may have an easier way than the one that is given, so the rate may be too low. Its calculated uptake is at least tenfold faster on Ru(0001) by all 3 methods."}}